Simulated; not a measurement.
{"formula": "CuAl2", "space_group": "I4/mcm", "property": "the elastic constants, and the bulk, shear and Young's moduli", "method": {"name": "small strains, starting from the crystal as relaxed in revTPSS", "program": "VASP 6.6.1", "run_in": "revTPSS", "as_run": ["VASP strained the relaxed crystal, in revTPSS."], "in_general": "The cell is strained slightly along each independent direction, its atoms are relaxed, and the elastic constants are read from the stresses, in the ground state's own method and magnetic order. The moduli are Hill's means for a dense polycrystal at 0 K. They say how a perfect crystal gives at first, and nothing of when it yields or breaks. Our DFT code, VASP or ABINIT gives the forces and stresses, and our own scripts fit the constants to them. Outside our DFT code they also relax the atoms, and they correct VASP's stress for its cutoff."}, "notes": ["VASP strained the relaxed crystal, in revTPSS."], "structure": {"cell": {"a": 6.02, "c": 4.775}, "sites": [["Cu", "4a", 0, 0, 0.25], ["Al", "8h", 0.1583, 0.6583, 0]], "relaxed_in": "revTPSS", "starting_structure": "a measured one from the Crystallography Open Database"}, "values": {"bulk_modulus_in_GPa": 112, "shear_modulus_in_GPa": 47, "Young's_modulus_in_GPa": 123}, "notes_on_the_results": {"notes": ["Elastic constants in GPa (atoms relaxed under strains of about 2%, x along a and y in the plane of a and b): C₁₁ = 195, C₁₂ = 75.4, C₁₃ = 64.1, C₃₃ = 214, C₄₄ = 30.5, C₆₆ = 55.3.", "A polycrystal, by Hill's mean: bulk modulus 112 GPa, shear modulus 46.9 GPa, Young's modulus 123 GPa, Poisson's ratio 0.32."]}, "run_times": {"this_calculation": ["The learned potential PET-OMat, finite-difference Hessian to precondition DFT's relaxation, 4 runs (6 atoms): 10 to 11 s each on 4 vCPUs (AMD EPYC), summing to 42 s.", "VASP, revTPSS relaxation in a fixed cell for the elastic constants, 2 runs (6 atoms, 14×14×14 k-mesh): 6.5 min (3 steps) and 7.7 min (4 steps) on 32 vCPUs (AMD EPYC).", "VASP, revTPSS relaxation in a fixed cell for the elastic constants, 2 runs (6 atoms, 14×14×14 k-mesh, 3 steps): 4.9 to 6.1 min each on 16 vCPUs.", "Together these used 11 vCPU-hours."]}}